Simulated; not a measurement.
{"formula": "CaWO4", "space_group": "I4_1/a", "property": "sound speeds, the Debye temperature, and rough estimates of the thermal conductivity", "method": {"name": "Christoffel's equation for sound, starting from the crystal as relaxed in rev-vdW-DF2", "program": "VASP 6.6.1", "run_in": "rev-vdW-DF2", "by_quantity": ["Debye temperature, longitudinal speed of sound, transverse speed of sound: rev-vdW-DF2, from the elastic constants"], "in_general": "The elastic constants, from strained cells in the ground state's own method, give the speeds and the Debye temperature. Cahill's model gives the conductivity of a glass, and Slack's formula a rough one for the crystal, with no scattering calculated and the anharmonicity guessed from Poisson's ratio. In our test on 51 measured crystals, with r²SCAN's elastic constants, Slack's was typically off by a factor of 2.6, either way. The ground state's own program gives the stresses. Our own scripts fit the elastic constants to them, and apply the published formulas."}, "structure": {"origin_choice": 2, "cell": {"a": 5.247, "c": 11.361}, "sites": [["Ca", "4a", 0, 0.25, 0.125], ["W", "4b", 0, 0.25, 0.625], ["O", "16f", 0.1544, 0.0072, 0.7114]], "relaxed_in": "rev-vdW-DF2", "starting_structure": "a measured one from the Crystallography Open Database"}, "values": {"longitudinal_sound_speed_of_a_polycrystal_in_km/s": 4.59, "shear_sound_speed_of_a_polycrystal_in_km/s": 2.42, "Debye_mean_of_the_sound_speeds_in_km/s": 2.68, "highest_sound_speed_in_any_direction_in_km/s": 5.18, "lowest_sound_speed_in_any_direction_in_km/s": 1.85, "acoustic_impedance_of_a_polycrystal_in_MRayl": 28.1, "Debye_temperature_from_the_elastic_constants_in_K": 339, "least_lattice_thermal_conductivity_at_300_K_by_Cahill's_model_in_W/(m_K)": 0.86, "lattice_thermal_conductivity_at_300_K_by_Slack's_formula_in_W/(m_K)": 2.6}, "notes_on_the_results": {"notes": ["Sound, from the elastic constants by VASP's rev-vdW-DF2: in a polycrystal 4.59 km/s lengthwise and 2.42 in shear, from a bulk modulus of 81.1 GPa, a shear modulus of 35.9 GPa and a density of 6.11 g/cm³. Its acoustic impedance is 28.1 MRayl.", "The three waves' speeds in km/s are 4.94, 2.41 and 2.29 along a; 4.58, 2.29 and 2.29 along c. Over all directions they range from 1.85 to 5.18.", "Debye temperature: 339 K, from a mean speed of 2.68 km/s, which is over the single crystal's directions and weights the slowest waves most.", "Cahill's model gives 0.86 W/(m K) at 300 K for the conductivity that its lattice would have as a glass, which is roughly the least that it could have.", "Slack's formula gives 2.6 W/(m K) at 300 K, for 12 atoms in the primitive cell and a Grüneisen parameter of 1.82, which is only guessed from Poisson's ratio, 0.31. No scattering of phonons was calculated."]}, "run_times": {"this_calculation": ["The learned potential PET-OMat, finite-difference Hessian to precondition DFT's relaxation, 5 runs (12 atoms): 13 to 15 s each on 4 vCPUs (AMD EPYC), summing to 69 s.", "VASP, rev-vdW-DF2 relaxation in a fixed cell for the elastic constants, 5 runs (12 atoms, 128 k-points): from 2.7 min (2 steps) to 9.2 min (4 steps) on 16 vCPUs, summing to 35 min.", "Together these used 9.5 vCPU-hours."]}}